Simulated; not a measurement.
{"formula": "Ag2SiF7", "space_group": "C2/c", "property": "electric field gradients and quadrupole couplings", "method": {"name": "r²SCAN+rVV10", "program": "dft", "known_error": "In our tests on 74 crystals, none a known magnet or with a U, 83 quadrupole couplings lay typically 10% from the measured ones, but small ones can be far off, and in four salts with nearly degenerate d orbitals Fe's Mössbauer splittings were mostly 1.6 to 3 times too large."}, "notes": ["The gradients are for atoms at rest. Vzz is the tensor's principal value of largest size. A site's number counts its element's sites in the structure's order.", "The gradients are those of the magnetic state, whose order, uneven filling of the orbitals or slight distortion can give a site a gradient or an asymmetry that the structure's symmetry forbids. Where it makes a site's atoms differ, the largest is given.", "The remaining notes are on the crystal's structure and ground state.", "r²SCAN+rVV10 can choose the wrong magnetic order, or give one to a crystal that really has none."], "caution": "Some of these results are doubtful; see the notes after them.", "values": {"sites": {"Ag": {"Vzz_1e21_V_per_m2": -13.4, "asymmetry": 0.82, "Vzz_axis": "at 87° to its shortest bond (to F)"}, "Si": {"Vzz_1e21_V_per_m2": -0.31, "asymmetry": 0.42}, "F1": {"Vzz_1e21_V_per_m2": 21.3, "asymmetry": 0.14}, "F2": {"Vzz_1e21_V_per_m2": 10.8, "asymmetry": 0.75}, "F3": {"Vzz_1e21_V_per_m2": 13.7, "asymmetry": 0.19}, "F4": {"Vzz_1e21_V_per_m2": 14.9, "asymmetry": 0.2}}}, "structure": {"cell": {"a": 11.412, "b": 7.179, "c": 7.616, "beta": 129.75}, "sites": [["Ag", "8f", 0.1943, 0.1586, 0.3079], ["Si", "4e", 0, 0.7374, 0.25], ["F", "4e", 0, 0.2461, 0.25], ["F", "8f", 0.1029, 0.086, 0.9497], ["F", "8f", 0.106, 0.4196, 0.956], ["F", "8f", 0.1215, 0.2493, 0.6954]], "relaxed_in": "r²SCAN+rVV10", "starting_structure": "a calculated one from the Alexandria database"}, "ground_state": {"method": "r²SCAN+rVV10", "program": "dft", "energy_above_hull_meV_per_atom": 74, "magnetic_order": "antiferromagnetic"}, "notes_on_the_results": {"notes": ["By Löwdin's projections, Ag's d orbitals hold 9.59 electrons, and dxy + dx²−y² − (dxz + dyz)/2 − dz² is −0.32, with z along the axis of Vzz. These counts move charge from anions to cations, so they compare only between sites with like neighbours, and to about 0.03 electron. A positive imbalance makes Vzz more positive, but uneven p orbitals, which aren't counted, often outweigh it.", "Where the asymmetry is near 1, Vzz's sign and axis say little.", "The remaining notes are on the crystal's structure and ground state.", "The crystal's strongest bonds, judged by their lengths, formed layers before its relaxation, and now form a three-dimensional network.", "In r²SCAN+rVV10, a gap as narrow as this crystal's is often half the real one, or less."]}, "run_times": {"this_property": ["r²SCAN+rVV10 single point with electric field gradients (40 atoms, 192 k-points, spin-polarised): 69 s on 16 vCPUs (AMD EPYC).", "r²SCAN+rVV10 single point (40 atoms, 192 k-points, spin-polarised): 1.8 min on 16 vCPUs (AMD EPYC).", "Together these used 47 vCPU-minutes."]}}